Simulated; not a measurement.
{"formula": "CaGe3Cl8", "space_group": "Cm", "property": "band gap", "method": {"name": "HSE06, without phonons or spin–orbit coupling, but for the values that name the coupling", "program": "dft", "known_error": "In our tests on 31 oxides and halides of Zn, Cd, Ga, In, Ge, Sn or Sb, HSE06's gap was nearly always narrower than the measured one, by 0.55 eV on average."}, "notes": ["HSE06's band edges were sought on its k-mesh, at points where the ground state's bands lie at or near their edges, and where its own levels pointed to a narrower gap. So a place that symmetry doesn't fix is usually taken from those bands, and is only rough.", "Coordinates of k are in the reciprocal axes of the conventional cell."], "values": {"band_gap_eV": 2.99, "gap_type": "indirect", "valence_top_at": "zone-boundary point k = (0.5, 0.5, 0)", "conduction_bottom_at": "zone-boundary point k = (0.5, 0.5, −0.5)", "least_direct_gap_eV": 3.03, "least_direct_gap_at": "near k = (0.01, 0.5, −0.01)", "band_gap_with_spin_orbit_eV": 2.97}, "structure": {"cell": {"a": 16.191, "b": 5.351, "c": 9.127, "beta": 115.84}, "sites": [["Ca", "2a", 0, 0, 0], ["Ge", "2a", 0.1026, 0, 0.5669], ["Ge", "2a", 0.3138, 0, 0.0145], ["Ge", "2a", 0.4376, 0, 0.6219], ["Cl", "2a", 0.1172, 0, 0.3261], ["Cl", "2a", 0.1547, 0, 0.9457], ["Cl", "2a", 0.2667, 0, 0.7083], ["Cl", "2a", 0.3489, 0, 0.3507], ["Cl", "2a", 0.4984, 0, 1.0152], ["Cl", "2a", 0.5865, 0, 0.5942], ["Cl", "2a", 0.8357, 0, 0.0177], ["Cl", "2a", 0.9233, 0, 0.6619]], "relaxed_in": "r²SCAN+rVV10", "starting_structure": "a calculated one from the Alexandria database"}, "ground_state": {"method": "r²SCAN+rVV10", "program": "dft", "energy_above_hull_meV_per_atom": 100, "band_gap_eV": 2.45, "magnetic_order": "none"}, "notes_on_the_results": {"notes": ["The gap with spin–orbit coupling is HSE06's, less the 0.02 eV that the coupling takes from the gap in r²SCAN on this structure."]}, "run_times": {"this_property": ["HSE06 single point with band energies (12 atoms, 36 k-points, bands at 2 k-points): 43 s on 16 vCPUs (Intel Xeon).", "r²SCAN single point, 2 runs (12 atoms): 13 s (36 k-points) and 32 s (108 k-points) on 4 vCPUs (Intel Xeon).", "r²SCAN single point with band energies (12 atoms, 36 k-points, bands at 87 k-points): 24 s on 16 vCPUs (Intel Xeon).", "r²SCAN single point with band energies, 2 runs (12 atoms, 36 k-points): 22 s (bands at 15 k-points) and 37 s (bands at 38 k-points) on 4 vCPUs (Intel Xeon).", "r²SCAN+SOC single point with band energies (12 atoms, 36 k-points, with a search for the band edges over many further k-points): 29 s on 16 vCPUs (AMD EPYC).", "Together these used 33 vCPU-minutes.", "Of these, the runs added for a study of the band edges with spin–orbit coupling (methods run: r²SCAN, r²SCAN+SOC) used 21 vCPU-minutes.", "A calculation may also rest on runs that weren't added for it."]}}